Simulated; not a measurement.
{"formula": "Sr4GaMoO8", "space_group": "Cmmm", "property": "relaxed structure and formation energy", "method": {"name": "r²SCAN+U (U = 2.7 eV on Mo)", "program": "dft", "known_error": "On oxides and halides with a U in our tests, it missed measured formation enthalpies by 0.03 eV per atom and volumes by 1% on average. Its competing phases and elements may have used any of our builds. Put on one zero, their energies agreed within 0.13 meV per atom in nine of ten, but about one magnetic run in fifty ended in another state."}, "notes": ["A learned potential took the relaxation's first steps, and DFT finished it. No distortion of lower symmetry was looked for, except any that an order of spins or orbitals brings, so the crystal may be unstable against one.", "The hull is built from a list of measured and predicted phases of these elements, in the same method. Most of those were relaxed by a learned potential and then loosely by DFT, which in a few left the potential's cell as it was.", "The energies of the metals with a U, and of O₂, F₂ and Cl₂, each have a shift that is fitted to measured formation enthalpies.", "A label such as Sr1 counts that element's sites, in the structure's order.", "Our list of phases has no other structure of this formula, so none was compared.", "Its gap is called direct or indirect in the zone of the magnetic cell, which is twice as large as the crystal's primitive cell and folds its bands.", "The gap in r²SCAN+U may be too narrow, but a U on Mo or W can also open a gap in a crystal that is really a metal.", "r²SCAN+U can choose the wrong magnetic order, or give one to a crystal that really has none.", "A U can give moments to a compound with one d electron that really has none, as it does the metal SrVO₃, and VO₂, whose ions really pair."], "caution": "Some of these results are doubtful; see the notes after them.", "values": {"formation_energy_eV_per_atom": -2.792, "energy_above_hull_meV_per_atom": 0, "band_gap_eV": 1.18, "gap_is_direct": false, "least_direct_gap_eV": 1.19, "density_g_per_cm3": 5.56, "volume_Å3_per_atom": 13.75, "magnetic_order": "antiferromagnetic", "kind_of_order_is_decided_in_this_method": true, "net_moment_μB_per_formula_unit": 0.0, "dimensions_of_bonding": 3, "is_polar": false, "nearest_neighbours_Å": {"Mo–O": 1.93, "Ga–O": 1.97, "Sr–O": 2.45}, "neighbours": {"Sr1 and Sr2": "9 O at 2.45 to 2.78 Å", "Ga": "6 O (4 at 1.97 and 2 at 2.00 Å) [GaO₆ octahedron]", "Mo": "6 O (4 at 1.93 and 2 at 2.03 Å) [MoO₆ octahedron]", "O1": "1 Ga at 2.00 Å and 5 Sr (1 at 2.45, 2 at 2.75 and 2 at 2.78 Å)", "O2": "1 Mo at 2.03 Å and 5 Sr (1 at 2.45, 2 at 2.75 and 2 at 2.78 Å)", "O3": "1 Mo at 1.93 Å, 1 Ga at 1.97 Å (Mo–O–Ga 179°) and 4 Sr (2 at 2.69 and 2 at 2.70 Å)"}, "shortest_distances_of_other_pairs_Å": {"Sr–Mo": 3.3, "Sr–Ga": 3.32, "Sr–Sr": 3.67, "Ga–Mo": 3.9}, "lowest_mixture_of_other_formulas": [{"formula": "Sr4Ga2O7", "space_group": "P2_1/c", "share_of_atoms": 0.387, "formation_energy_eV_per_atom": -2.793, "structure_is_by_analogy": true}, {"formula": "Sr3MoO6", "space_group": "P1", "share_of_atoms": 0.357, "formation_energy_eV_per_atom": -2.848, "structure_is_by_analogy": true}, {"formula": "Sr4Mo3O10", "space_group": "Pbca", "share_of_atoms": 0.202, "formation_energy_eV_per_atom": -2.695, "structure_is_by_analogy": true}, {"formula": "Sr2Ga2O5", "space_group": "Pbca", "share_of_atoms": 0.054, "formation_energy_eV_per_atom": -2.678, "structure_is_from": "the Materials Project"}], "energy_above_that_mixture_meV_per_atom": -5}, "structure": {"cell": {"a": 5.487, "b": 12.633, "c": 5.554}, "sites": [["Sr", "4i", 0, 0.3515, 0], ["Sr", "4j", 0, 0.1452, 0.5], ["Ga", "2a", 0, 0, 0], ["Mo", "2c", 0.5, 0, 0.5], ["O", "4i", 0, 0.1579, 0], ["O", "4j", 0, 0.3391, 0.5], ["O", "8o", 0.2549, 0, 0.2508]], "relaxed_in": "r²SCAN+U (U = 2.7 eV on Mo)", "before_relaxation": {"source": "a guess, made by putting other elements into another crystal's structure, and relaxing or resizing it with learned potentials", "space_group": "Cmmm", "cell": {"a": 5.542, "b": 12.549, "c": 5.541}, "sites": [["Sr", "4i", 0, 0.3531, 0], ["Sr", "4j", 0, 0.1439, 0.5], ["Ga", "2a", 0, 0, 0], ["Mo", "2c", 0.5, 0, 0.5], ["O", "4i", 0, 0.1575, 0], ["O", "4j", 0, 0.341, 0.5], ["O", "8o", 0.2536, 0, 0.2539]]}}, "notes_on_the_results": {"notes": ["Through its 9 O, Sr1 shares faces with 5 Sr, 2 Ga and 2 Mo, edges with 4 Sr, and corners with 8 Sr and 1 Ga. Through its 9 O, Sr2 shares faces with 5 Sr, 2 Ga and 2 Mo, edges with 4 Sr, and corners with 8 Sr and 1 Mo. Through its 6 O, Ga shares faces with 8 Sr, and corners with 2 Sr and 4 Mo. Through its 6 O, Mo shares faces with 8 Sr, and corners with 2 Sr and 4 Ga.", "The formation energy is relative to fcc Sr (ferromagnetic in r²SCAN, unlike the real metal; the moments lower that metal by about 8 meV per Sr atom), α-Ga, Mo's fitted energy and O₂'s fitted energy.", "The relaxed crystal is itself among the listed phases, one built by analogy with a form of Sr₄FeMoO₈.", "Occupations of the d shells' natural orbitals, out of 1 for each spin, with U = 2.7 eV on Mo: Mo, majority 0.98, 0.40, 0.39, 0.35, 0.33 and minority 0.38 × 2, 0.31 × 2, 0.26.", "The electrons with a U may settle in several states, and this is the lowest that a search found in this cell."]}, "run_times": {"relaxation_and_ground_state": ["The learned potential PET-MAD, first guess at the structure, which DFT may not use (14 atoms): 12 s on 4 vCPUs (AMD EPYC).", "r²SCAN+U single point, 9 runs: from 10 s (14 atoms, 120 k-points, light settings) to 23 s (28 atoms, 24 k-points, spin-polarised, light settings) on 4 vCPUs (AMD EPYC), summing to 2.6 min.", "r²SCAN+U single point, 9 runs (spin-polarised): from 10 s to 21 s (both of those: 28 atoms, 72 k-points, light settings) on 16 vCPUs (AMD EPYC), summing to 2.2 min.", "r²SCAN+U search for the lowest filling of the orbitals, 2 runs (spin-polarised, light settings): 21 s (28 atoms, 16 k-points) and 82 s (14 atoms, 3×3×3 k-mesh) on 4 vCPUs (AMD EPYC).", "r²SCAN+U relaxation (14 atoms, 120 k-points, spin-polarised, 6 steps): 19 s on 16 vCPUs (AMD EPYC).", "r²SCAN+U single point with band energies, 2 runs (28 atoms, 135 k-points, spin-polarised): 32 s (bands at 8 k-points) and 46 s (bands at 46 k-points) on 16 vCPUs (AMD EPYC).", "Together these used 79 vCPU-minutes."]}}